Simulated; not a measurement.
{"series": "Core levels after adsorption of the compounds SiX4 on hydroxylated anatase TiO₂(001), with 4.7 terminal OH per nm²", "what_changes": "the ligands", "about": "These values are gathered from the members' own records, and the series may have further members that aren't given here. A pair of members is compared in the methods that have both. The methods disagree on it if two put it in opposite orders, each by more than any stated margin, and it's otherwise too close to tell if one is within that margin. Signs are counted likewise. A percentage is null where the mean size is within the margin. Agreement between methods doesn't show that they're right.", "quantities": [{"quantity": "Si 2p3/2 binding energy from the clean face's vacuum level, in eV", "methods_and_checks": ["Plane-wave PAW DFT in VASP 6.6.1, as the difference of total energies with and without a core hole, corrected on a surface for the hole's periodic images. Each functional takes the same structure, which r²SCAN+rVV10 in our DFT code relaxed, mostly from a learned potential's proposal. Each element's binding energies are tied to one measured line, so the functionals' agreement on their size shows little, and it's their changes between members that test them. The runs have a frozen core, and on our test molecules r²SCAN's 2p shifts of Al, Si, P and S were on average 6 to 7% larger than all-electron PySCF's, by up to 0.6 eV, and some metals' were off by as large a share or more. A small shift whose initial- and final-state parts nearly cancel can be off by a larger one. A member with unlike atoms of an element gives the sort that its note names. Unless the quantity names an element, that atom can be of another element from one member to the next, as the one that binds comes first. Outside metals each face has its own zero, its vacuum level, so a change of binding energy between faces includes that of their potentials, and spectra wouldn't show it as it stands. Members can differ in their site and coverage, and their own records have the known errors."], "members": [{"member": "SiF4", "note": "2p3/2 of Si in SiF4, bonded to 4 F, and to O of the surface; its sort is unchecked against measurements", "r²SCAN": 109.36, "HSE06": 109.51, "PBEsol": 108.97}, {"member": "SiCl4", "note": "2p3/2 of Si in SiCl4, bonded to 4 Cl, and to O of the surface; its sort is unchecked against measurements", "r²SCAN": 108.79, "HSE06": 108.96, "PBEsol": 108.49}], "agreement": {"margin": 0.1, "all methods": {"on_each_member's_sign": {"agree": 2, "disagree": 0}, "on_each_pair's_order": {"agree": 1, "disagree": 0}}, "HSE06 against r²SCAN": {"on_each_member's_sign": {"agree": 2, "disagree": 0}, "on_each_pair's_order": {"agree": 1, "disagree": 0}, "mean_difference": 0.16, "mean_absolute_difference_as_percent_of_the_mean_size": 0.1, "mean_absolute_difference_in_changes_between_members_as_percent_of_their_mean_size": 3.5}, "PBEsol against r²SCAN": {"on_each_member's_sign": {"agree": 2, "disagree": 0}, "on_each_pair's_order": {"agree": 1, "disagree": 0}, "mean_difference": -0.345, "mean_absolute_difference_as_percent_of_the_mean_size": 0.3, "mean_absolute_difference_in_changes_between_members_as_percent_of_their_mean_size": 15.8}}}, {"quantity": "shift of the named atom's line from the free molecule's, in eV", "methods_and_checks": ["Plane-wave PAW DFT in VASP 6.6.1, as the difference of total energies with and without a core hole, corrected on a surface for the hole's periodic images. Each functional takes the same structure, which r²SCAN+rVV10 in our DFT code relaxed, mostly from a learned potential's proposal. Each element's binding energies are tied to one measured line, so the functionals' agreement on their size shows little, and it's their changes between members that test them. The runs have a frozen core, and on our test molecules r²SCAN's 2p shifts of Al, Si, P and S were on average 6 to 7% larger than all-electron PySCF's, by up to 0.6 eV, and some metals' were off by as large a share or more. A small shift whose initial- and final-state parts nearly cancel can be off by a larger one. A member with unlike atoms of an element gives the sort that its note names. Unless the quantity names an element, that atom can be of another element from one member to the next, as the one that binds comes first. Outside metals each face has its own zero, its vacuum level, so a change of binding energy between faces includes that of their potentials, and spectra wouldn't show it as it stands. Members can differ in their site and coverage, and their own records have the known errors."], "members": [{"member": "SiF4", "note": "2p3/2 of Si in SiF4, bonded to 4 F, and to O of the surface; counted from free SiF4's Si bonded to 4 F; its sort is unchecked against measurements", "r²SCAN": -2.51, "HSE06": -2.46, "PBEsol": -2.62}, {"member": "SiCl4", "note": "2p3/2 of Si in SiCl4, bonded to 4 Cl, and to O of the surface; counted from free SiCl4's Si bonded to 4 Cl; its sort is unchecked against measurements", "r²SCAN": -1.41, "HSE06": -1.32, "PBEsol": -1.49}], "agreement": {"margin": 0.1, "all methods": {"on_each_member's_sign": {"agree": 2, "disagree": 0}, "on_each_pair's_order": {"agree": 1, "disagree": 0}}, "HSE06 against r²SCAN": {"on_each_member's_sign": {"agree": 2, "disagree": 0}, "on_each_pair's_order": {"agree": 1, "disagree": 0}, "mean_difference": 0.07, "mean_absolute_difference_as_percent_of_the_mean_size": 3.6, "mean_absolute_difference_in_changes_between_members_as_percent_of_their_mean_size": 3.6}, "PBEsol against r²SCAN": {"on_each_member's_sign": {"agree": 2, "disagree": 0}, "on_each_pair's_order": {"agree": 1, "disagree": 0}, "mean_difference": -0.095, "mean_absolute_difference_as_percent_of_the_mean_size": 4.8, "mean_absolute_difference_in_changes_between_members_as_percent_of_their_mean_size": 2.7}}}, {"quantity": "shift from the substrate's own line, of a surface atom that the species has changed, in eV", "methods_and_checks": ["Plane-wave PAW DFT in VASP 6.6.1, as the difference of total energies with and without a core hole, corrected on a surface for the hole's periodic images. Each functional takes the same structure, which r²SCAN+rVV10 in our DFT code relaxed, mostly from a learned potential's proposal. Each element's binding energies are tied to one measured line, so the functionals' agreement on their size shows little, and it's their changes between members that test them. The runs have a frozen core, and on our test molecules r²SCAN's 2p shifts of Al, Si, P and S were on average 6 to 7% larger than all-electron PySCF's, by up to 0.6 eV, and some metals' were off by as large a share or more. A small shift whose initial- and final-state parts nearly cancel can be off by a larger one. A member with unlike atoms of an element gives the sort that its note names. Unless the quantity names an element, that atom can be of another element from one member to the next, as the one that binds comes first. Outside metals each face has its own zero, its vacuum level, so a change of binding energy between faces includes that of their potentials, and spectra wouldn't show it as it stands. Members can differ in their site and coverage, and their own records have the known errors."], "members": [{"member": "SiF4", "note": "2p3/2 of surface Ti bonded to 5 O, and to F of the species; its sort is unchecked against measurements", "r²SCAN": 0.11, "HSE06": 0.07, "PBEsol": 0.11}, {"member": "SiCl4", "note": "2p3/2 of surface Ti bonded to 5 O, and to Cl of the species; its sort is unchecked against measurements", "r²SCAN": -0.06, "HSE06": -0.1, "PBEsol": -0.06}], "agreement": {"margin": 0.1, "all methods": {"on_each_member's_sign": {"agree": 0, "disagree": 0, "too_close_to_tell": 2}, "on_each_pair's_order": {"agree": 1, "disagree": 0}}, "HSE06 against r²SCAN": {"on_each_member's_sign": {"agree": 0, "disagree": 0, "too_close_to_tell": 2}, "on_each_pair's_order": {"agree": 1, "disagree": 0}, "mean_difference": -0.04, "mean_absolute_difference_as_percent_of_the_mean_size": null, "mean_absolute_difference_in_changes_between_members_as_percent_of_their_mean_size": 0.0}, "PBEsol against r²SCAN": {"on_each_member's_sign": {"agree": 1, "disagree": 0, "too_close_to_tell": 1}, "on_each_pair's_order": {"agree": 1, "disagree": 0}, "mean_difference": 0.0, "mean_absolute_difference_as_percent_of_the_mean_size": null, "mean_absolute_difference_in_changes_between_members_as_percent_of_their_mean_size": 0.0}}}]}